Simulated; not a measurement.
{"formula": "ZnInGaO4", "crystal": "ordered InGaZnO4", "space_group": "R3m", "property": "how much a point defect lowers the lattice thermal conductivity", "of": {"defect": "Se on O's site", "site": "3a (0, 0, 0.3548)", "charge": 0, "unpaired_electrons": 0, "guest's_distance_from_that_site_in_r²SCAN_Å": 0.26, "masses_amu": {"Se": 79.0, "O": 16.0}, "1e20_per_cm3_as_percent_of_the_atoms": 0.12}, "series": ["Defects on O's site in ordered InGaZnO4, at a charge of 0, as scatterers of heat", "Se on O's site in ordered InGaZnO4, at each charge, as a scatterer of heat", "Se on O's site in different crystals, at a charge of 0, as a scatterer of heat"], "method": {"programs": "VASP 6.6.1 for the forces, phono3py 4.13 for three-phonon scattering and the Boltzmann equation, FourPhonon 1.3 for four-phonon scattering, and our own scripts for the sum over the three lowest branches, isotope scattering (by Tamura's formula), relaxations, force constants and T-matrix", "steps": ["The defect's spin and starting structure were taken from a separate search of ours in VASP, among several structures. By that search's energies in r²SCAN, set against HSE06's band edges, this is its stable charge for Fermi levels from 1.21 to 3.03 eV above the valence-band top, in a gap of 3.03 eV.", "It was relaxed in r²SCAN in supercells of 63 and 175 sites, and from r²SCAN's structure in HSE06 and in PBEsol in 63, each at that method's own lattice constants. Its distances and stretching constants are given for the large supercell in r²SCAN, and for the small one in the other two.", "In each of those, force constants were calculated for the guest and its first neighbours, and for any far-moved or spin-bearing atoms and their neighbours, by moves of ±0.02 Å, with symmetry used for equivalent atoms. HSE06 and PBEsol take the change from the small supercell to the large one from r²SCAN. Further out, to about 9 Å, the change in the force constants comes from the defect's strain and the pure crystal's third-order constants.", "Each phonon's rate of scattering is the T-matrix's, which holds to all orders for one defect in an endless crystal (after Mingo and others, 2010). It's averaged over the defect's orientations, multiplied by the concentration, and added to the phonon's other rates. A rate that is given for a frequency is a weighted mean over the phonons within about 12% of it, each scaled to it as the fourth power (or within about 20% and as the square, for the pure crystal's). So near a sharp resonance it can be far from the rate at that very frequency. Mass and bonds interfere, so their separate parts don't add up to the whole. A resonance here is a frequency at which one scattering channel's phase shift rises through an odd multiple of π/2, where that channel scatters as strongly as it can. It may be sharp or very broad, and is counted only if the shift goes on by at least 0.1π before it falls back. The shifts are found with the crystal's spectrum smoothed over about 0.2% of its highest frequency, so a resonance that needs a sharper feature of that spectrum, such as a flat band's edge, isn't counted. In 200 tests on coarser grids of frequencies and wavevectors, 96% gave the same result within 3%. In the others the lowest resonance moved by up to 60%, or was found on only one grid.", "The pure crystal was relaxed in each method, at 0 K and with no thermal expansion. HSE06's was relaxed in r²SCAN with the hybrid's change in the forces and stress added, as found in a supercell of 63 atoms.", "Its harmonic force constants come from moving each atom by ±0.02 Å, in r²SCAN in a supercell of 224 atoms. HSE06's and PBEsol's are those, plus the method's own difference from r²SCAN in 63 atoms. Each supercell has one k-point, away from Γ, and a cutoff of 420 eV. The dipoles' long-range part has VASP's Born charges in PBEsol, and the electronic permittivity in r²SCAN from our DFT code. It's multiplied by 1.07 in HSE06 and 0.89 in PBEsol, as fitted to their distant force constants.", "Its third- and fourth-order constants were fitted to the forces in small, randomly shaken supercells, in r²SCAN and in PBEsol. HSE06 has no fit of its own. It takes r²SCAN's, with the third order multiplied by 0.97, the ratio of the two methods' cubic forces in one shaken supercell.", "The conductivity is the lattice's alone, with three-phonon, four-phonon and natural isotope scattering, and is a mean over directions unless one is named. Relaxation times were summed over a mesh of 4,761 wavevectors, except in the three lowest branches, which our own script summed over 6,000 distinct ones that crowd towards Γ. There the three- and four-phonon rates are interpolated, with the three-phonon ones near Γ calculated on meshes two and four times as fine. For longer waves than were calculated, both are taken to fall as the square of the frequency. What the full solution of the Boltzmann equation adds to the relaxation times' result was taken from a mesh of 729 wavevectors, and the tunnelling between branches was added."], "known_error": "This method missed our pass mark against measurements at 300 K. For 11 impurities that give few free carriers, r²SCAN's added thermal resistivity is typically off by a factor of 1.6, either way, where the mark was 1.5. The worst three are off by 2.5 to 3, and the conductivity itself typically by 22%. Of 21 pairs of their samples that differ clearly, 15 are in the right order. A twelfth impurity gave no result. No oxide is in that check. The change in the force constants is cut off beyond the nearest atoms, in every method alike. Against r²SCAN's own forces for a frozen sound wave, on ten dopants, that put the bonds' part of the scattering off by about 10% in the middle of the acoustic band, and by a typical factor of 1.5 (2.7 at worst) at the lowest frequencies tested, either way. Against published calculations of 12 defects, r²SCAN's added resistivity is within 40% for nine. For three shallow dopants it's about two to four times smaller than theirs, which we haven't explained."}, "results": {"r²SCAN": {"mean_conductivity_at_300_K_W_per_m_K": {"pure": 24.6, "1e17 per cm³": 24.6, "1e18 per cm³": 24.5, "1e19 per cm³": 23.6, "1e20 per cm³": 19.5, "1e21 per cm³": 12.5}, "defects_per_cm3_that_lower_it_by": {"a tenth": 3e+19, "half": "over 1e21"}, "with_1e20_defects_per_cm3": {"fall_at_300_K_percent": 21, "added_thermal_resistivity_at_300_K_m_K_per_kW": 11, "conductivity_at_300_K_with_part_of_the_scattering_W_per_m_K": {"the change of mass alone": 22.8, "the change of the bonds alone": 21.3}, "other_conductivities_W_per_m_K": {"across c, at 300 K": {"pure": 27.8, "with_defects": 21.4}, "along c, at 300 K": {"pure": 18.2, "with_defects": 15.7}, "at 200 K": {"pure": 43.5, "with_defects": 31.5}, "at 400 K": {"pure": 17.2, "with_defects": 14.4}, "at 600 K": {"pure": 10.6, "with_defects": 9.35}, "with boundaries that limit free paths to 20 nm, at 300 K": {"pure": 5.76, "with_defects": 4.9}, "with boundaries that limit free paths to 100 nm, at 300 K": {"pure": 10.4, "with_defects": 7.96}, "with boundaries that limit free paths to 1000 nm, at 300 K": {"pure": 17.0, "with_defects": 12.6}}, "below_which_half_of_the_heat_is_carried_by_relaxation_times_at_300_K": {"frequency_THz": {"pure": 1.7}, "free_path_nm": {"pure": 180}}, "mean_scattering_rates_of_phonons_at_300_K_per_ns": {"0.5 THz": {"by_the_defects": 0.012, "by_their_mass_alone": 0.0049, "by_their_bonds_alone": 0.0059, "in_the_pure_crystal": 1.8}, "1 THz": {"by_the_defects": 0.3, "by_their_mass_alone": 0.087, "by_their_bonds_alone": 0.14, "in_the_pure_crystal": 8.0}, "1.5 THz": {"by_the_defects": 4.1, "by_their_mass_alone": 0.54, "by_their_bonds_alone": 1.4, "in_the_pure_crystal": 21}, "2 THz": {"by_the_defects": 78, "by_their_mass_alone": 2.2, "by_their_bonds_alone": 11, "in_the_pure_crystal": 37}, "3 THz": {"by_the_defects": 63, "by_their_mass_alone": 13, "by_their_bonds_alone": 58, "in_the_pure_crystal": 130}, "4 THz": {"by_the_defects": 71, "by_their_mass_alone": 26, "by_their_bonds_alone": 49, "in_the_pure_crystal": 170}}}, "lowest_resonance": {"frequency_THz": 2.2}, "the_guest's_neighbours": [{"to": "3 Zn", "distance_Å": 2.33, "stretching_constant_eV_per_Å2": 7.0}, {"to": "1 Ga", "distance_Å": 2.37, "stretching_constant_eV_per_Å2": 7.4}], "O's_neighbours_in_the_pure_crystal": [{"to": "1 Ga", "distance_Å": 1.97, "stretching_constant_eV_per_Å2": 5.3}, {"to": "3 Zn", "distance_Å": 2.0, "stretching_constant_eV_per_Å2": 4.9}], "principal_stiffnesses_against_moving_that_atom_alone_eV_per_Å2": {"Se": [13.7, 14.5, 14.5], "O in the pure crystal": [13.2, 13.2, 13.5]}}, "HSE06": {"mean_conductivity_at_300_K_W_per_m_K": {"pure": 25.5, "1e17 per cm³": 25.5, "1e18 per cm³": 25.3, "1e19 per cm³": 24.3, "1e20 per cm³": 20.0, "1e21 per cm³": 12.8}, "defects_per_cm3_that_lower_it_by": {"a tenth": 2.8e+19, "half": "over 1e21"}, "with_1e20_defects_per_cm3": {"fall_at_300_K_percent": 22, "added_thermal_resistivity_at_300_K_m_K_per_kW": 11, "conductivity_at_300_K_with_part_of_the_scattering_W_per_m_K": {"the change of mass alone": 23.6, "the change of the bonds alone": 21.8}, "other_conductivities_W_per_m_K": {"across c, at 300 K": {"pure": 28.7, "with_defects": 21.8}, "along c, at 300 K": {"pure": 19.1, "with_defects": 16.3}, "at 200 K": {"pure": 44.8, "with_defects": 32.0}, "at 400 K": {"pure": 17.8, "with_defects": 14.7}, "at 600 K": {"pure": 11.0, "with_defects": 9.62}, "with boundaries that limit free paths to 20 nm, at 300 K": {"pure": 5.88, "with_defects": 4.96}, "with boundaries that limit free paths to 100 nm, at 300 K": {"pure": 10.7, "with_defects": 8.05}, "with boundaries that limit free paths to 1000 nm, at 300 K": {"pure": 17.4, "with_defects": 12.7}}, "below_which_half_of_the_heat_is_carried_by_relaxation_times_at_300_K": {"frequency_THz": {"pure": 1.7}, "free_path_nm": {"pure": 180}}, "mean_scattering_rates_of_phonons_at_300_K_per_ns": {"0.5 THz": {"by_the_defects": 0.012, "by_their_mass_alone": 0.0046, "by_their_bonds_alone": 0.0066, "in_the_pure_crystal": 1.7}, "1 THz": {"by_the_defects": 0.29, "by_their_mass_alone": 0.079, "by_their_bonds_alone": 0.15, "in_the_pure_crystal": 8.2}, "1.5 THz": {"by_the_defects": 3.6, "by_their_mass_alone": 0.47, "by_their_bonds_alone": 1.4, "in_the_pure_crystal": 20}, "2 THz": {"by_the_defects": 59, "by_their_mass_alone": 1.8, "by_their_bonds_alone": 9.1, "in_the_pure_crystal": 35}, "3 THz": {"by_the_defects": 62, "by_their_mass_alone": 9.9, "by_their_bonds_alone": 59, "in_the_pure_crystal": 120}, "4 THz": {"by_the_defects": 75, "by_their_mass_alone": 27, "by_their_bonds_alone": 52, "in_the_pure_crystal": 170}}}, "lowest_resonance": {"frequency_THz": 2.2}, "the_guest's_neighbours": [{"to": "3 Zn", "distance_Å": 2.31, "stretching_constant_eV_per_Å2": 8.0}, {"to": "1 Ga", "distance_Å": 2.35, "stretching_constant_eV_per_Å2": 7.9}], "O's_neighbours_in_the_pure_crystal": [{"to": "1 Ga", "distance_Å": 1.97, "stretching_constant_eV_per_Å2": 4.7}, {"to": "3 Zn", "distance_Å": 2.0, "stretching_constant_eV_per_Å2": 4.9}], "principal_stiffnesses_against_moving_that_atom_alone_eV_per_Å2": {"Se": [13.7, 15.0, 15.0], "O in the pure crystal": [13.5, 13.5, 13.7]}}, "PBEsol": {"mean_conductivity_at_300_K_W_per_m_K": {"pure": 23.3, "1e17 per cm³": 23.3, "1e18 per cm³": 23.2, "1e19 per cm³": 22.3, "1e20 per cm³": 18.4, "1e21 per cm³": 11.7}, "defects_per_cm3_that_lower_it_by": {"a tenth": 2.9e+19, "half": "over 1e21"}, "with_1e20_defects_per_cm3": {"fall_at_300_K_percent": 21, "added_thermal_resistivity_at_300_K_m_K_per_kW": 11, "conductivity_at_300_K_with_part_of_the_scattering_W_per_m_K": {"the change of mass alone": 21.7, "the change of the bonds alone": 20.1}, "other_conductivities_W_per_m_K": {"across c, at 300 K": {"pure": 26.2, "with_defects": 20.1}, "along c, at 300 K": {"pure": 17.5, "with_defects": 15.0}, "at 200 K": {"pure": 41.0, "with_defects": 29.5}, "at 400 K": {"pure": 16.3, "with_defects": 13.5}, "at 600 K": {"pure": 10.2, "with_defects": 8.94}, "with boundaries that limit free paths to 20 nm, at 300 K": {"pure": 5.48, "with_defects": 4.65}, "with boundaries that limit free paths to 100 nm, at 300 K": {"pure": 9.81, "with_defects": 7.5}, "with boundaries that limit free paths to 1000 nm, at 300 K": {"pure": 16.0, "with_defects": 11.8}}, "below_which_half_of_the_heat_is_carried_by_relaxation_times_at_300_K": {"frequency_THz": {"pure": 1.6}, "free_path_nm": {"pure": 190}}, "mean_scattering_rates_of_phonons_at_300_K_per_ns": {"0.5 THz": {"by_the_defects": 0.015, "by_their_mass_alone": 0.0054, "by_their_bonds_alone": 0.0082, "in_the_pure_crystal": 1.9}, "1 THz": {"by_the_defects": 0.41, "by_their_mass_alone": 0.095, "by_their_bonds_alone": 0.19, "in_the_pure_crystal": 8.4}, "1.5 THz": {"by_the_defects": 5.8, "by_their_mass_alone": 0.59, "by_their_bonds_alone": 1.8, "in_the_pure_crystal": 22}, "2 THz": {"by_the_defects": 110, "by_their_mass_alone": 2.7, "by_their_bonds_alone": 17, "in_the_pure_crystal": 40}, "3 THz": {"by_the_defects": 64, "by_their_mass_alone": 19, "by_their_bonds_alone": 61, "in_the_pure_crystal": 120}, "4 THz": {"by_the_defects": 64, "by_their_mass_alone": 24, "by_their_bonds_alone": 51, "in_the_pure_crystal": 190}}}, "lowest_resonance": {"frequency_THz": 2.1}, "the_guest's_neighbours": [{"to": "3 Zn", "distance_Å": 2.31, "stretching_constant_eV_per_Å2": 7.5}, {"to": "1 Ga", "distance_Å": 2.36, "stretching_constant_eV_per_Å2": 7.6}], "O's_neighbours_in_the_pure_crystal": [{"to": "1 Ga", "distance_Å": 1.97, "stretching_constant_eV_per_Å2": 4.8}, {"to": "3 Zn", "distance_Å": 2.0, "stretching_constant_eV_per_Å2": 4.7}], "principal_stiffnesses_against_moving_that_atom_alone_eV_per_Å2": {"Se": [12.7, 13.9, 13.9], "O in the pure crystal": [12.5, 12.5, 12.8]}}}, "agreement": "At 300 K, 1e20 of these defects per cm³ lower the mean conductivity by 21% in r²SCAN, 22% in HSE06 and 21% in PBEsol. So the methods agree closely on the added resistivity, whose largest value is 1.08 times the smallest. Beside that of the O that it replaces, the guest's mean stiffness is 7% higher in r²SCAN, 7% higher in HSE06 and 7% higher in PBEsol. In every method the change of the bonds alone scatters more than that of mass. The lowest resonance is at 2.2 THz in r²SCAN, 2.2 THz in HSE06 and 2.1 THz in PBEsol.", "structure": {"host": {"cell_in_Å": {"r²SCAN": {"a": 3.317, "c": 25.809}, "HSE06": {"a": 3.313, "c": 25.837}, "PBEsol": {"a": 3.317, "c": 25.791}}, "sites_in_r²SCAN": [["Zn", "3a", 0.0, 0.0, -0.0004], ["In", "3a", 0.0, 0.0, 0.2153], ["Ga", "3a", 0.0, 0.0, 0.4313], ["O", "3a", 0.0, 0.0, 0.0973], ["O", "3a", 0.0, 0.0, 0.3548], ["O", "3a", 0.0, 0.0, 0.507], ["O", "3a", 0.0, 0.0, 0.9232]], "starting_structure": "a calculated one from the Materials Project"}, "the_guest's_place_in_r²SCAN_as_fractions_of_the_cell": [0.0, 0.0, 0.345], "nearby_atoms_in_r²SCAN_in_Å_from_the_guest_with_x_along_a_and_y_in_the_plane_of_a_and_b": [["Se", 0.0, 0.0, 0.0], ["Zn", -1.98, 1.14, -0.45], ["Zn", 0.0, -2.29, -0.45], ["Zn", 1.98, 1.14, -0.45], ["Ga", 0.0, 0.0, 2.37], ["O", -1.69, 0.98, 2.32], ["O", 0.0, -1.96, 2.32], ["O", 1.69, 0.98, 2.32], ["O", -1.73, 1.0, -2.39], ["O", 0.0, -2.0, -2.39], ["O", 1.73, 1.0, -2.39], ["In", 0.0, 0.0, -3.32], ["O", 1.69, -2.96, 0.27], ["O", 1.72, 2.94, 0.27], ["O", -1.72, 2.94, 0.27], ["O", 3.41, 0.02, 0.27], ["O", -3.41, 0.02, 0.27], ["O", -1.69, -2.96, 0.27]]}, "notes": {"on all the methods": ["These values are for this defect alone, spread at random, with no clusters or precipitates. The higher concentrations may be far more than the crystal can dissolve.", "In r²SCAN the defect has less symmetry in the small supercell than in the large one. So where HSE06 and PBEsol split neighbours or stiffnesses that are alike in r²SCAN, that's probably their small supercell's doing.", "Spin–orbit coupling is left out.", "In r²SCAN, the added resistivity at 1e20 per cm³ changes by 0.17% without the finest mesh of wavevectors, by relaxation times.", "The real material's atoms are disordered, which scatters phonons strongly. This ordered model conducts much better, so a defect lowers its conductivity by a larger share.", "The pure crystal's own force constants and scattering rates were calculated once beforehand, in 1,491 core-hours, which the runs below leave out."]}, "run_times": ["r²SCAN relaxation in VASP (63 atoms): 930 s on 16 vCPUs (Intel Xeon).", "r²SCAN force constants in VASP, 3 runs (63 atoms): 805 to 4,036 s each on 16 vCPUs (AMD EPYC).", "the change in the force constants, and the supercell's stability, 4 runs: 1 to 2 s each on 4 vCPUs (AMD EPYC, Intel Xeon).", "r²SCAN relaxation in VASP (175 atoms): 1,552 s on 32 vCPUs (AMD EPYC).", "r²SCAN force constants in VASP, 6 runs (175 atoms): 1,956 to 3,686 s each on 32 vCPUs (AMD EPYC, Intel Xeon).", "the T-matrix, and the Boltzmann equation in phono3py, 3 runs: 195 to 281 s each on 16 vCPUs (AMD EPYC, Intel Xeon).", "the scattering's phase shifts, for any resonances, 3 runs: 85 to 91 s each on 16 vCPUs (AMD EPYC).", "HSE06 relaxation in VASP (63 atoms): 1,834 s on 16 vCPUs (Intel Xeon).", "HSE06 force constants in VASP, 11 runs (63 atoms): 1,708 to 3,420 s each on 16 vCPUs (AMD EPYC, Intel Xeon).", "PBEsol relaxation in VASP (63 atoms): 177 s on 16 vCPUs (AMD EPYC).", "PBEsol force constants in VASP (63 atoms): 3,213 s on 16 vCPUs (AMD EPYC)."]}